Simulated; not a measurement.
{"series": "Binding of F⁻, to give M(IV) with 5 × fluoride, at a net charge of −1", "what_changes": "the element M", "about": "These values are gathered from the members' own records, and the series may have further members that aren't given here. A pair of members is compared in the methods that have both. The methods disagree on it if two put it in opposite orders, each by more than any stated margin, and it's otherwise too close to tell if one is within that margin. Signs are counted likewise. A percentage is null where the mean size is within the margin. Agreement between methods doesn't show that they're right.", "quantities": [{"quantity": "log₁₀ K of binding, with 12 outer waters", "methods_and_checks": ["Single points in def2-TZVPD and SMD water, with any CCSD(T) in a local approximation (DLPNO) and near its basis limit, on B3LYP-D4's structures and vibrations of the lowest forms that a learned potential proposed, at 25 °C. Any CCSD(T) has ωB97M-V's outer waters. All methods share their arrangements, which scatter by about 6 kJ/mol a solute, so small differences between members may be chance. Against 553 binding constants that were measured, or follow from measured constants, ωB97M-V's values with 12 outer waters were 2.5 powers of ten off on average (50% of their mean size), with a mean error of +1.8. The other methods' average misses were: PBE0-D3(BJ) 3.3, r²SCAN-D4 2.9, CCSD(T) 2.5 (on 131). Between like-charged cases that differ only in the ion or the ligand, the 2741 changes were off by 67% of their measured mean size, and 92% of the 1754 of a power of ten or more had the right sign. Within one oxidation state, the 2708 changes were off by 67% of their measured mean size, and 92% of the 1736 of a power of ten or more had the right sign. The check of ωB97M-V, whose marks were 2 powers of ten, 50% and 85%, was missed.", {"for": ["Ti"], "about": "The local approximation can err more for a metal's oxo ions than for other species. On seven such reactions it was within 0.04 eV of canonical CCSD(T) for four, and off by 1.0, 2.2 and 2.3 powers of ten for the rest, the last being for HMnO₄'s pKa with no outer waters, which it puts at −2.0 against the canonical −4.3 (about 50% off)."}], "members": [{"member": "Si", "note": "[SiF₄(H₂O)₂] + F⁻ ⇌ [SiF₅(H₂O)]⁻ + H₂O.", "ωB97M-V": 5.9, "PBE0-D3(BJ)": 4.3, "r²SCAN-D4": 4.6, "CCSD(T)": 7.3}, {"member": "Ti", "note": "[TiF₄(H₂O)₂] + F⁻ ⇌ [TiF₅(H₂O)]⁻ + H₂O.", "ωB97M-V": 6.3, "PBE0-D3(BJ)": 5.7, "r²SCAN-D4": 6.0, "CCSD(T)": 7.4}, {"member": "Ge", "note": "[GeF₄(H₂O)₂] + F⁻ ⇌ [GeF₅(H₂O)]⁻ + H₂O.", "ωB97M-V": 1.0, "PBE0-D3(BJ)": 1.8, "r²SCAN-D4": 0.3, "CCSD(T)": 2.0}, {"member": "Zr", "note": "[ZrF₄(H₂O)₄] + F⁻ ⇌ [ZrF₅(H₂O)]⁻ + 3 H₂O.", "ωB97M-V": 3.0, "PBE0-D3(BJ)": 6.7, "r²SCAN-D4": 3.2, "CCSD(T)": 5.6}, {"member": "Mo", "note": "[MoF₄(H₂O)₂] + F⁻ ⇌ [MoF₅(H₂O)]⁻ + H₂O. Its record lists a doubt.", "ωB97M-V": 1.1, "PBE0-D3(BJ)": 0.9, "r²SCAN-D4": 0.6}, {"member": "Ru", "note": "[RuF₄(H₂O)₂] + F⁻ ⇌ [RuF₅(H₂O)]⁻ + H₂O.", "ωB97M-V": 1.3, "PBE0-D3(BJ)": 0.1, "r²SCAN-D4": -0.3}, {"member": "Sn", "note": "[SnF₄(H₂O)₂] + F⁻ ⇌ [SnF₅(H₂O)]⁻ + H₂O.", "ωB97M-V": 4.7, "PBE0-D3(BJ)": 3.2, "r²SCAN-D4": 3.4, "CCSD(T)": 6.2}, {"member": "Te", "note": "[TeF₄(H₂O)] + F⁻ ⇌ [TeF₅(H₂O)]⁻.", "ωB97M-V": 1.9, "PBE0-D3(BJ)": -0.8, "r²SCAN-D4": 0.4}, {"member": "Ce", "note": "[CeF₄(H₂O)₄] + F⁻ ⇌ [CeF₅(H₂O)₂]⁻ + 2 H₂O.", "ωB97M-V": 2.0, "PBE0-D3(BJ)": 3.7, "r²SCAN-D4": 2.2}, {"member": "Hf", "note": "[HfF₄(H₂O)₄] + F⁻ ⇌ [HfF₅(H₂O)₂]⁻ + 2 H₂O.", "ωB97M-V": 5.3, "PBE0-D3(BJ)": 6.5, "r²SCAN-D4": 5.1, "CCSD(T)": 7.6}], "agreement": {"margin": 0.5, "all methods": {"on_each_member's_sign": {"agree": 7, "disagree": 1, "too_close_to_tell": 2}, "on_each_pair's_order": {"agree": 30, "disagree": 8, "too_close_to_tell": 7}}, "PBE0-D3(BJ) against ωB97M-V": {"on_each_member's_sign": {"agree": 8, "disagree": 1, "too_close_to_tell": 1}, "on_each_pair's_order": {"agree": 30, "disagree": 8, "too_close_to_tell": 7}, "mean_difference": -0.04, "mean_absolute_difference_as_percent_of_the_mean_size": 46.8, "mean_absolute_difference_in_changes_between_members_as_percent_of_their_mean_size": 90.9}, "r²SCAN-D4 against ωB97M-V": {"on_each_member's_sign": {"agree": 7, "disagree": 0, "too_close_to_tell": 3}, "on_each_pair's_order": {"agree": 36, "disagree": 0, "too_close_to_tell": 9}, "mean_difference": -0.7, "mean_absolute_difference_as_percent_of_the_mean_size": 24.0, "mean_absolute_difference_in_changes_between_members_as_percent_of_their_mean_size": 33.2}, "CCSD(T) against ωB97M-V": {"on_each_member's_sign": {"agree": 6, "disagree": 0}, "on_each_pair's_order": {"agree": 12, "disagree": 0, "too_close_to_tell": 3}, "mean_difference": 1.65, "mean_absolute_difference_as_percent_of_the_mean_size": 37.8, "mean_absolute_difference_in_changes_between_members_as_percent_of_their_mean_size": 32.7}}}, {"quantity": "log₁₀ K of binding, with no outer waters", "methods_and_checks": ["Single points in def2-TZVPD and SMD water, with any CCSD(T) in a local approximation (DLPNO) and near its basis limit, on B3LYP-D4's structures and vibrations of the lowest forms that a learned potential proposed, at 25 °C. Each species' form was chosen by ωB97M-V, allowing for outer waters, and so needn't be its lowest without them, or in another method. Against 553 binding constants that were measured, or follow from measured constants, ωB97M-V's values with no outer waters were 9.3 powers of ten off on average (185% of their mean size), with a mean error of +9.3. The other methods' average misses were: PBE0-D3(BJ) 10.0, r²SCAN-D4 10.1, LC-ωPBE-D3(BJ) 10.4, CCSD(T) 9.1 (on 188). Between like-charged cases that differ only in the ion or the ligand, the 2741 changes were off by 121% of their measured mean size, and 93% of the 1754 of a power of ten or more had the right sign. Within one oxidation state, the 2708 changes were off by 120% of their measured mean size, and 93% of the 1736 of a power of ten or more had the right sign. The check of ωB97M-V, whose marks were 2 powers of ten, 50% and 85%, was missed.", {"for": ["Ti"], "about": "The local approximation can err more for a metal's oxo ions than for other species. On seven such reactions it was within 0.04 eV of canonical CCSD(T) for four, and off by 1.0, 2.2 and 2.3 powers of ten for the rest, the last being for HMnO₄'s pKa with no outer waters, which it puts at −2.0 against the canonical −4.3 (about 50% off)."}], "members": [{"member": "Si", "note": "[SiF₄(H₂O)₂] + F⁻ ⇌ [SiF₅(H₂O)]⁻ + H₂O.", "ωB97M-V": 21.8, "PBE0-D3(BJ)": 21.7, "r²SCAN-D4": 22.5, "LC-ωPBE-D3(BJ)": 20.9, "CCSD(T)": 23.1}, {"member": "Ti", "note": "[TiF₄(H₂O)₂] + F⁻ ⇌ [TiF₅(H₂O)]⁻ + H₂O.", "ωB97M-V": 19.1, "PBE0-D3(BJ)": 19.1, "r²SCAN-D4": 20.0, "LC-ωPBE-D3(BJ)": 18.3, "CCSD(T)": 20.2}, {"member": "Ge", "note": "[GeF₄(H₂O)₂] + F⁻ ⇌ [GeF₅(H₂O)]⁻ + H₂O.", "ωB97M-V": 21.1, "PBE0-D3(BJ)": 21.0, "r²SCAN-D4": 21.9, "LC-ωPBE-D3(BJ)": 20.4, "CCSD(T)": 22.1}, {"member": "Zr", "note": "[ZrF₄(H₂O)₄] + F⁻ ⇌ [ZrF₅(H₂O)]⁻ + 3 H₂O.", "ωB97M-V": 22.5, "PBE0-D3(BJ)": 24.6, "r²SCAN-D4": 22.8, "LC-ωPBE-D3(BJ)": 24.5, "CCSD(T)": 25.1}, {"member": "Mo", "note": "[MoF₄(H₂O)₂] + F⁻ ⇌ [MoF₅(H₂O)]⁻ + H₂O. Its record lists a doubt.", "ωB97M-V": 18.8, "PBE0-D3(BJ)": 18.7, "r²SCAN-D4": 19.7, "LC-ωPBE-D3(BJ)": 18.1}, {"member": "Ru", "note": "[RuF₄(H₂O)₂] + F⁻ ⇌ [RuF₅(H₂O)]⁻ + H₂O.", "ωB97M-V": 16.6, "PBE0-D3(BJ)": 16.4, "r²SCAN-D4": 17.4, "LC-ωPBE-D3(BJ)": 15.9}, {"member": "Sn", "note": "[SnF₄(H₂O)₂] + F⁻ ⇌ [SnF₅(H₂O)]⁻ + H₂O.", "ωB97M-V": 20.8, "PBE0-D3(BJ)": 20.8, "r²SCAN-D4": 21.8, "LC-ωPBE-D3(BJ)": 20.2, "CCSD(T)": 22.3}, {"member": "Te", "note": "[TeF₄(H₂O)] + F⁻ ⇌ [TeF₅]⁻ + H₂O.", "ωB97M-V": 20.5, "PBE0-D3(BJ)": 20.5, "r²SCAN-D4": 21.5, "LC-ωPBE-D3(BJ)": 20.2, "CCSD(T)": 21.5}, {"member": "Ce", "note": "[CeF₄(H₂O)₄] + F⁻ ⇌ [CeF₅(H₂O)₂]⁻ + 2 H₂O.", "ωB97M-V": 17.5, "PBE0-D3(BJ)": 18.5, "r²SCAN-D4": 18.4, "LC-ωPBE-D3(BJ)": 18.2}, {"member": "Hf", "note": "[HfF₄(H₂O)₄] + F⁻ ⇌ [HfF₅(H₂O)₂]⁻ + 2 H₂O.", "ωB97M-V": 20.0, "PBE0-D3(BJ)": 21.0, "r²SCAN-D4": 20.6, "LC-ωPBE-D3(BJ)": 20.7, "CCSD(T)": 22.3}], "agreement": {"margin": 0.5, "all methods": {"on_each_member's_sign": {"agree": 10, "disagree": 0}, "on_each_pair's_order": {"agree": 33, "disagree": 1, "too_close_to_tell": 11}}, "PBE0-D3(BJ) against ωB97M-V": {"on_each_member's_sign": {"agree": 10, "disagree": 0}, "on_each_pair's_order": {"agree": 37, "disagree": 0, "too_close_to_tell": 8}, "mean_difference": 0.36, "mean_absolute_difference_as_percent_of_the_mean_size": 2.3, "mean_absolute_difference_in_changes_between_members_as_percent_of_their_mean_size": 34.1}, "r²SCAN-D4 against ωB97M-V": {"on_each_member's_sign": {"agree": 10, "disagree": 0}, "on_each_pair's_order": {"agree": 39, "disagree": 0, "too_close_to_tell": 6}, "mean_difference": 0.79, "mean_absolute_difference_as_percent_of_the_mean_size": 4.0, "mean_absolute_difference_in_changes_between_members_as_percent_of_their_mean_size": 10.5}, "LC-ωPBE-D3(BJ) against ωB97M-V": {"on_each_member's_sign": {"agree": 10, "disagree": 0}, "on_each_pair's_order": {"agree": 34, "disagree": 0, "too_close_to_tell": 11}, "mean_difference": -0.13, "mean_absolute_difference_as_percent_of_the_mean_size": 4.1, "mean_absolute_difference_in_changes_between_members_as_percent_of_their_mean_size": 44.8}, "CCSD(T) against ωB97M-V": {"on_each_member's_sign": {"agree": 7, "disagree": 0}, "on_each_pair's_order": {"agree": 16, "disagree": 0, "too_close_to_tell": 5}, "mean_difference": 1.54, "mean_absolute_difference_as_percent_of_the_mean_size": 7.4, "mean_absolute_difference_in_changes_between_members_as_percent_of_their_mean_size": 54.2}}}, {"quantity": "the product's shortest bond from the centre to that ligand, in Å", "methods_and_checks": ["B3LYP-D4 in C-PCM water, with no outer waters. Each species' form was chosen by ωB97M-V, allowing for outer waters, and so needn't be its lowest without them, or in another method."], "members": [{"member": "Si", "note": "In [SiF₅(H₂O)]⁻.", "B3LYP-D4": 1.667}, {"member": "Ti", "note": "In [TiF₅(H₂O)]⁻.", "B3LYP-D4": 1.814}, {"member": "Ge", "note": "In [GeF₅(H₂O)]⁻.", "B3LYP-D4": 1.8}, {"member": "Zr", "note": "In [ZrF₅(H₂O)]⁻.", "B3LYP-D4": 1.981}, {"member": "Mo", "note": "In [MoF₅(H₂O)]⁻.", "B3LYP-D4": 1.94}, {"member": "Ru", "note": "In [RuF₅(H₂O)]⁻.", "B3LYP-D4": 1.891}, {"member": "Sn", "note": "In [SnF₅(H₂O)]⁻.", "B3LYP-D4": 1.985}, {"member": "Te", "note": "In [TeF₅]⁻.", "B3LYP-D4": 1.943}, {"member": "Ce", "note": "In [CeF₅(H₂O)₂]⁻.", "B3LYP-D4": 2.151}, {"member": "Hf", "note": "In [HfF₅(H₂O)₂]⁻.", "B3LYP-D4": 2.021}]}]}